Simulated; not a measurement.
{"formula": "MgS2O7", "space_group": "P-1", "property": "point defect", "of": {"defect": "O vacancy", "site": ["O", "2i", 0.2175, 0.5245, 0.8624]}, "method": {"name": "DD-RSH-CAM supercell at one k-point, with the atoms held where r²SCAN left them after a search in PBEsol, and corrected for its size", "program": "VASP 6.6.1, with our DFT code for the band gap and the permittivities, and pydefect 0.10.1 for the correction", "known_error": "Seven anion vacancies' levels were 0.2 eV from measured ones on average."}, "notes": ["Charges from +2 to −2 were calculated, in a supercell of 60 atoms whose images lie 9.6 Å apart. There, at one mean-value k-point, away from Γ, VASP relaxed 16 defect structures with PBEsol, and then, with r²SCAN, the best at each charge that the defect held. A relaxation stops, often at its first step in the second functional, once it is predicted to gain under 4 meV more in the first or 8 meV in the second, and that gain is counted. One that runs out of steps may have up to 50 meV left. The size correction (after Kumagai and Oba) uses a static permittivity of 3.8 to 5.1 by axis. Of two sites it is on the one that is lowest at a charge of +2, by 0.27 eV in PBEsol. Its other charges were started only there, and on another site its levels may differ. Of the seven sites that O has, only three were calculated.", "The remaining notes are on the crystal's structure and ground state.", "The gap in r²SCAN is typically 20 to 30% too narrow, by our tests."], "caution": "Some of these results are doubtful; see the notes after them.", "values": {"host_band_gap_eV": 11.44, "stable_charges": [2, 1, 0, -1, -2], "transition_levels": [{"charges": "+2/+1", "above_valence_band_eV": 2.61, "below_conduction_band_eV": 8.83}, {"charges": "+1/0", "above_valence_band_eV": 3.9, "below_conduction_band_eV": 7.54}, {"charges": "0/-1", "above_valence_band_eV": 7.76, "below_conduction_band_eV": 3.68}, {"charges": "-1/-2", "above_valence_band_eV": 8.17, "below_conduction_band_eV": 3.27}]}, "structure": {"cell": {"a": 4.912, "b": 6.978, "c": 8.241, "alpha": 92.39, "beta": 94.72, "gamma": 105.92}, "sites": [["Mg", "1a", 0, 0, 0], ["Mg", "1h", 0.5, 0.5, 0.5], ["S", "2i", 0.0032, 0.6427, 0.2661], ["S", "2i", 0.3689, 0.7506, 0.811], ["O", "2i", 0.0885, 0.8072, 0.1643], ["O", "2i", 0.1597, 0.3208, 0.6034], ["O", "2i", 0.159, 0.8596, 0.8199], ["O", "2i", 0.2175, 0.5245, 0.8624], ["O", "2i", 0.2308, 0.5571, 0.3155], ["O", "2i", 0.3969, 0.1894, 0.0633], ["O", "2i", 0.4464, 0.7294, 0.6469]], "relaxed_in": "r²SCAN", "starting_structure": "a calculated one from the Materials Project"}, "ground_state": {"method": "r²SCAN", "program": "our DFT code", "energy_above_hull_meV_per_atom": 0, "magnetic_order": "none"}, "notes_on_the_results": {"notes": ["From another starting structure this defect rearranged the whole cell, so a lower form exists, its energies are upper limits, and its levels may be wrong.", "VASP then ran DD-RSH-CAM on five of the defect's structures and on the perfect cell, with the atoms held. Those are the states that were stable in r²SCAN or might become so, and the hybrid hasn't tested any other charge. The valence-band top is the perfect cell's highest level, moved by r²SCAN's step from its k-point to the true top, and the gap of 11.4 eV is DD-RSH-CAM's by our DFT code. DD-RSH-CAM's share of exact exchange falls from 100% at short range to 45% at long range, which is the inverse of the crystal's electronic permittivity, and is half way between at 0.3 Å.", "As the Fermi level rises through the gap, the defect's charge goes from +2 to +1, then 0, then −1, then −2. (+2/+1) lies 2.61 eV above the valence-band top and 8.83 eV below the conduction-band bottom. (+1/0) lies 3.90 eV above the valence-band top and 7.54 eV below the conduction-band bottom. (0/−1) lies 7.76 eV above the valence-band top and 3.68 eV below the conduction-band bottom. (−1/−2) lies 8.17 eV above the valence-band top and 3.27 eV below the conduction-band bottom.", "Counting from the valence-band top, the study from r²SCAN's energies, in HSE06's gap of 7.9 eV, has (+2/+1) at 0.75 eV; (+1/0) at 1.47 eV; (0/−1) at 5.03 eV; (−1/−2) at 5.89 eV. That puts (+2/+1) 7.11 eV, (+1/0) 6.40 eV, (0/−1) 2.83 eV and (−1/−2) 1.97 eV below HSE06's conduction-band bottom.", "At a charge of +2, one S atom nearby moves 1.3 Å away from the site, and then has 3 O at 1.43 Å. At a charge of +1, with one unpaired electron and 98% of the atoms' spin on one S and three O, one O atom nearby moves 2.5 Å, into the empty site (so that the vacancy is then on that atom's site), and then has 2 S at 1.60 to 1.71 Å. At a charge of 0, its 2 nearest S (at first 1.64 Å away) move by 0.1 to 0.3 Å inwards. At a charge of −1, with one unpaired electron and 77% of the atoms' spin on two S and three O, its 2 nearest S (at first 1.64 Å away) move about 0.05 Å inwards. At a charge of −2, its 2 nearest S (at first 1.64 Å away) move about 0.05 Å outwards.", "At a charge of +1, DD-RSH-CAM leaves a force of 3.5 eV/Å, net of any in the perfect cell, on an atom, so that state might gain up to some tenths of an eV by relaxing.", "It didn't settle on every site, so a lower one may have been missed.", "At a charge of +1 the vacancy has moved from the site that is named to a neighbouring one, which may be of another kind. Only the nearest neighbours are listed, so longer bonds may be left out.", "In the study in r²SCAN, the last hole at a charge of +2 is bound hardly more deeply, if at all, than one that traps itself in the perfect crystal, which gains 1.07 eV with its self-interaction avoided. So it may belong or pass to the host, and that charge may not be stable. In the study in r²SCAN, the last electron at a charge of −1 and −2 is bound hardly more deeply, if at all, than one that traps itself in the perfect crystal, which gains 3.31 eV with its self-interaction avoided. So it may belong or pass to the host, and those charges may not be stable. In our tests on nine oxides of Zn, Cd or main-group metals, DD-RSH-CAM's gap was always wider than the measured one, by 0.7 eV on average. So this gap may be too wide, and levels may lie nearer one edge or both than is given."]}, "run_times": {"this_property": ["Our DFT code, r²SCAN DFPT permittivity and Born charges with their ground state (20 atoms, 40 k-points, further k-points of its own for the field's response): 28 s on 16 vCPUs (Intel Xeon).", "Our DFT code, RPA@r²SCAN dielectric matrix at one q-point with its ground state (20 atoms, 4 k-points, 1,127 empty bands, 150 eV screening cutoff): 20 s on 16 vCPUs (AMD EPYC).", "Our DFT code, DD-RSH-CAM single point (20 atoms, 24 k-points): 68 s on 16 vCPUs (AMD EPYC).", "Our DFT code, r²SCAN single point (20 atoms, 40 k-points): 12 s on 4 vCPUs (Intel Xeon 6975P-C).", "Our DFT code, HSE06 single point (20 atoms, 24 k-points): 55 s on 16 vCPUs (Intel Xeon).", "Our DFT code, r²SCAN single point with band energies (20 atoms, 72 k-points, bands at 4 k-points): 14 s on 4 vCPUs (AMD EPYC 9R45).", "Our DFT code, r²SCAN DFPT Γ-point phonons, permittivity and Born charges with their ground state (20 atoms, 40 k-points, further k-points of its own for the field's response): 4 s on one H100 GPU.", "pydefect, finite-size charge corrections, 20 runs: 1 to 3 s each on 4 vCPUs, summing to 40 s.", "Its runs, timed or not, include those on the perfect crystal, and the semilocal search for the defect's structures."]}}